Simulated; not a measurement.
{"formula": "BaNiPtGe2", "space_group": "I-4m2", "property": "optical response and colour of a metal", "method": {"name": "r²SCAN", "program": "dft", "known_error": "In our tests on 21 metals, its reflectance near 633 nm missed the measured one by 4 percentage points in the median, but by 19 to 28 in copper, TiN and AuAl₂, and in an earlier test by 38 in VN."}, "notes": ["The spectrum is that of independent particles, without local fields or spin–orbit coupling. The free electrons' damping isn't calculated, but taken as 0.1 eV. The transitions between bands are smeared by 0.1 eV, and their lifetimes, which would smooth peaks and dips, are left out.", "A reflectance is a flat surface's at normal incidence, and the colour is that of its mirror reflection in daylight. They and ε are means over polarisations. The film is free-standing and has that mean ε, and the sunlight is AM1.5G. The sphere is far smaller than the wavelength, and a value for a range is a mean over photon energy.", "The lowest plasmon is taken as the first energy at which ε₁ rises through zero with an ε₂ under 2, or under 5 if that zero is sharp. The strongest peak of energy loss can lie far higher. Over 8 eV ε₁ often grazes zero, so the plasmon can be many eV wide, and another zero could have counted. Its energy hasn't been tested against measurement."], "values": {"unscreened_plasma_energy_of_free_electrons_eV": 4.5, "least_unscreened_plasma_energy_over_polarisations_eV": 3.22, "polarisation_of_plasmon_and_onset": "across c", "lowest_plasmon_eV": 11.98, "interband_onset_eV": null, "reflectance_percent": {"450 nm": 40, "550 nm": 39, "633 nm": 54, "650 nm": 57}, "permittivity_at_633_nm": {"ε1": -4.5, "ε2": 9.1}, "interband_ε2": {"0.5 eV": 27, "0.75 eV": 13, "1 eV": 14, "1.25 eV": 21, "1.5 eV": 26, "2 eV": 8.6, "3 eV": 8.0, "5 eV": 5.7}, "plasmonic_quality_−ε1/ε2_at_633_nm": 0.49, "colour_CIELAB": {"L*": 71, "a*": 9, "b*": 3, "C*": 9}, "sunlight_absorbed_by_an_opaque_piece_percent": 45, "daylight_through_a_10_nm_film_percent": 43, "width_of_hyperbolic_range_eV": 0.0, "absorption_of_a_small_sphere_in_water_um2_per_um3": {"400 to 700 nm": 25, "700 to 1350 nm": 6.5}, "mean_interband_ε2_from_800_to_2500_nm": 19}, "structure": {"cell": {"a": 4.295, "c": 11.651}, "sites": [["Ba", "2a", 0, 0, 0], ["Ni", "2c", 0, 0.5, 0.25], ["Pt", "2d", 0, 0.5, 0.75], ["Ge", "4e", 0, 0, 0.3485]], "relaxed_in": "r²SCAN", "starting_structure": "a calculated one from the Alexandria database"}, "ground_state": {"method": "r²SCAN", "program": "dft", "energy_above_hull_meV_per_atom": 100, "magnetic_order": "none"}, "notes_on_the_results": {"notes": ["The free electrons' plasma energy is 4.50 eV (5.0 across c and 3.2 along c). The plasmon is given for light polarised across c, where the crystal conducts best. That polarisation's ε₁ first rises through zero at 1.22 eV, but with an ε₂ of 16 that is too damped to count as a plasmon. The lowest zero that is sharp, or has little loss, is the plasmon at 11.98 eV.", "Up to 8 eV, the mean ε₂ of the transitions between bands has local peaks of 27 at 1.4 eV and 7.5 at 5.4 eV. For light polarised across c, the ε₂ of the transitions between bands is already over 1 at 0.3 eV, the lowest energy that is looked at, so no onset is given. A clear window, in which it stays under 1 just above the plasmon, is looked for only where the plasmon lies under 5 eV.", "Between 0.5 and 5 eV, a small sphere of it in water absorbs with its most prominent peak at 2.14 eV, where its cross-section for each volume is 27 μm² per μm³ and ε is −2.4 + 6.1i for the polarisation that absorbs most. By 5 eV that cross-section has risen further, to 46. The sphere's plasmon needs ε₁ near −3.5 and a small ε₂.", "From 2.44 eV to 3.36 eV, ε₁ is negative for one polarisation and positive for another, and that is the widest of several such stretches. But to count as hyperbolic it has to be larger in size than ε₂ in both, and no such range is 0.05 eV wide. Within that stretch it comes nearest at 2.84 eV, where ε is −2.3 + 9.4i across c and 4.0 + 5.5i along c."]}, "run_times": {"this_property": ["r²SCAN single point with independent-particle optics (5 atoms, 576 k-points, 86 bands, k·p interpolation between the k-points): 95 s on 4 vCPUs (Intel Xeon)."]}}